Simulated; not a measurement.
{"guest": "Pt", "face": "Al(111)", "about": "Pt in place of Al, from the face inwards. That bears on whether it gathers at the face of a growing film of Al, or is buried in it.", "method": "Plane-wave PAW DFT in VASP 6.6.1, with its usual datasets at 450 eV. rev-vdW-DF2 made the structures, from the proposals of the learned potential PET-MAD. RPBE, BEEF-vdW and r²SCAN+rVV10 are single points on those, with all lengths scaled to each one's own lattice. The face is an ideal one, in a small cell with no other defect, and energies are electronic unless they say otherwise. The slab is Al42, 11.7 Å thick with its lowest 14 atoms held, in a cell of 0.49 nm² by 25.2 Å. Its k-mesh is 3×3 for structures and 7×7 for energies, which are extrapolated from a Gaussian smearing of 0.2 eV, and have a dipole correction. The slab's runs have no spin, and each state was tested for a magnet from one start in rev-vdW-DF2. Against rev-vdW-DF2's, lengths are +0.6% in RPBE, -0.4% in BEEF-vdW, -1.3% in r²SCAN+rVV10. The guest is counted from solid Pt, and the atom that it replaces from solid Al.", "search": "One Al atom was replaced in each of 3 of its planes. At each site, PET-MAD relaxed 32 starts up to 1.5 Å off the site, and DFT the lowest one or two that stayed within 2.4 Å of it and left the other atoms on theirs. Any structure in which whole planes of the film had slid was set aside, even if lower, since these values are for the unfaulted film. The guest may be lower between the atoms, on top of the face, or where a neighbour has filled the site, none of which is sought here, and nor is any barrier.", "known_errors": ["Our check against measurements, mostly quoted ones, had only lone atoms in pure metals, with no halogen and only two on a lattice site. It added the interstitials' zero-point energies. For the deepest H's energy against the enthalpy of solution in the bulk, in 14 cases (H), rev-vdW-DF2 was off by a mean 0.11 eV (24% of their mean size), and by 21% in the changes between them, which met our mark. The first figure is 42% in RPBE, 52% in BEEF-vdW and 23% in r²SCAN+rVV10. For the face's state against the deepest, beside the enthalpy of segregation, in 15 cases (C, S, Si and H), rev-vdW-DF2 was off by a mean 0.29 eV (23% of their mean size), and by 56% in the changes between them, which missed our mark. The first figure is 25% in RPBE, 25% in BEEF-vdW and 30% in r²SCAN+rVV10. Those on a lattice site were off by 0.70 eV (50%) and 0.75 eV (79%), against measurements that we had marked beforehand as weak.", "In random samples, the differences between a case's states and tops moved by a mean 0.01 eV (1% of their mean size) and at most 0.10 eV, in 174 cases, with two more k-points each way in rev-vdW-DF2. Lone atoms' formation energies then moved by a mean 0.01 eV (1% of their mean size) and at most 0.14 eV, in 171 cases. The Bader charges' grid wasn't tested.", "Our DFT code, a second code with its own datasets, differed on the energies between states and tops by a mean 0.02 eV (1% of their mean size) and at most 0.14 eV, in 122 cases, and in r²SCAN+rVV10 by a mean 0.02 eV (1% of their mean size) and at most 0.15 eV, in 122 cases. It didn't repeat the formation energies.", "On lattice sites, a larger slab moved those differences in rev-vdW-DF2 by a mean 0.11 eV (13% of their mean size) and at most 0.53 eV, in 18 cases, and the formation energies by a mean 0.09 eV (5% of their mean size) and at most 0.59 eV, in 20 cases.", "Between the atoms, a larger slab moved those differences in rev-vdW-DF2 by a mean 0.08 eV (4% of their mean size) and at most 0.37 eV, in 9 cases, and the formation energies by a mean 0.05 eV (4% of their mean size) and at most 0.20 eV, in 9 cases.", "With three times the starts, on the same potential, 1 of 119 states and 1 of 15 tops were new or over 0.05 eV lower."], "sites": [{"site_under_the_outermost_atoms_Å": 0.0, "the_guest_lies": "in the site", "formation_energy_eV": {"rev-vdW-DF2": -1.75, "RPBE": -1.84, "BEEF-vdW": -1.81, "r²SCAN+rVV10": -1.94, "range": "0.19 eV, 10% of their mean size", "signs": "agree"}, "energy_over_that_at_4.7_Å_eV": {"rev-vdW-DF2": 0.07, "RPBE": -0.01, "BEEF-vdW": -0.04, "r²SCAN+rVV10": -0.03, "range": "0.11 eV, of values near zero", "signs": "differ"}, "in_rev-vdW-DF2": {"move_off_the_site_Å": 0.34, "height_over_the_clean_face's_outermost_atoms_Å": -0.34, "nearest_neighbours_Å": {"Al": [2.59, 2.59, 2.59, 2.81, 2.82, 2.82, 2.84, 2.84, 2.85]}, "bader_charge_e": -2.6, "largest_move_of_a_film_atom_Å": 0.12, "it_and_its_neighbours_Å": "Pt 0.00 0.00 -0.34; Al 1.11 1.22 -2.34; Al -1.61 0.35 -2.34; Al 0.50 -1.57 -2.34; Al 0.54 2.74 0.03; Al -2.64 -0.91 0.03; Al 2.11 -1.84 0.03; Al -2.11 1.86 0.06; Al 2.67 0.89 0.06; Al -0.56 -2.76 0.07"}}, {"site_under_the_outermost_atoms_Å": 2.4, "the_guest_lies": "in the site", "formation_energy_eV": {"rev-vdW-DF2": -1.76, "RPBE": -1.78, "BEEF-vdW": -1.75, "r²SCAN+rVV10": -1.9, "range": "0.15 eV, 8% of their mean size", "signs": "agree"}, "energy_over_that_at_4.7_Å_eV": {"rev-vdW-DF2": 0.05, "RPBE": 0.05, "BEEF-vdW": 0.03, "r²SCAN+rVV10": 0.02, "range": "0.03 eV, of values near zero", "signs": "too near zero to tell"}, "in_rev-vdW-DF2": {"move_off_the_site_Å": 0.05, "height_over_the_clean_face's_outermost_atoms_Å": -2.43, "nearest_neighbours_Å": {"Al": [2.76, 2.77, 2.77, 2.81, 2.81, 2.82, 2.82, 2.83, 2.83, 2.91, 2.91, 2.93]}, "bader_charge_e": -2.6, "largest_move_of_a_film_atom_Å": 0.08, "it_and_its_neighbours_Å": "Pt 0.00 0.00 -2.43; Al -1.59 0.32 -4.67; Al 1.09 1.21 -4.67; Al 0.52 -1.55 -4.66; Al -2.12 1.84 -2.34; Al -2.65 -0.94 -2.36; Al 0.53 2.76 -2.36; Al -0.53 -2.77 -2.34; Al 2.67 0.91 -2.34; Al 2.15 -1.84 -2.36; Al -0.48 1.51 0.01; Al -1.04 -1.19 0.02; Al 1.57 -0.33 0.02"}}, {"site_under_the_outermost_atoms_Å": 4.7, "the_guest_lies": "in the site", "formation_energy_eV": {"rev-vdW-DF2": -1.82, "RPBE": -1.83, "BEEF-vdW": -1.77, "r²SCAN+rVV10": -1.92, "range": "0.15 eV, 8% of their mean size", "signs": "agree"}, "in_rev-vdW-DF2": {"move_off_the_site_Å": 0.15, "height_over_the_clean_face's_outermost_atoms_Å": -4.85, "nearest_neighbours_Å": {"Al": [2.78, 2.78, 2.78, 2.8, 2.81, 2.81, 2.83, 2.83, 2.83, 2.84, 2.84, 2.84]}, "bader_charge_e": -2.69, "largest_move_of_a_film_atom_Å": 0.21, "it_and_its_neighbours_Å": "Pt 0.00 0.00 -4.85; Al -1.60 0.32 -7.10; Al 0.52 -1.55 -7.10; Al 1.08 1.22 -7.10; Al -0.51 1.55 -2.57; Al -1.09 -1.22 -2.57; Al 1.61 -0.34 -2.57; Al 2.67 0.92 -4.78; Al -2.14 1.85 -4.79; Al -0.54 -2.78 -4.78; Al 0.55 2.78 -4.79; Al 2.14 -1.87 -4.80; Al -2.69 -0.92 -4.79"}}], "doubts": ["Some of these results are doubtful; see the notes after them."], "notes_on_the_results": {"doubts": ["The state at 4.7 Å may be a magnet, as its test with spin gave no usable energy."]}, "run_times": ["rev-vdW-DF2 single points on a crystal at several volumes in VASP, 2 runs (1 atoms): 353 to 364 s each on 16 vCPUs (AMD EPYC, Intel Xeon).", "RPBE single points on a crystal at several volumes in VASP, 2 runs (1 atoms): 19 to 21 s each on 16 vCPUs (AMD EPYC).", "BEEF-vdW single points on a crystal at several volumes in VASP, 2 runs (1 atoms): 347 to 467 s each on 16 vCPUs (AMD EPYC).", "r²SCAN+rVV10 single points on a crystal at several volumes in VASP, 2 runs (1 atoms): 100 to 132 s each on 16 vCPUs (AMD EPYC).", "a search with the learned potential PET-MAD, 4 runs (42 atoms): 40 to 54 s each on 16 vCPUs (AMD EPYC).", "rev-vdW-DF2 relaxation of a slab in VASP, with the learned potential PET-MAD choosing the steps, 5 runs (42 atoms): 196 to 358 s each on 16 vCPUs (AMD EPYC).", "rev-vdW-DF2 single point on a slab in VASP, with Bader's charges by critic2, 4 runs (42 atoms): 239 to 492 s each on 16 vCPUs (AMD EPYC, Intel Xeon).", "RPBE, BEEF-vdW and r²SCAN+rVV10 single points on a slab in VASP, 4 runs (42 atoms): 968 to 1,304 s each on 16 vCPUs (AMD EPYC, Intel Xeon).", "rev-vdW-DF2 test for spin in VASP, 4 runs (42 atoms): 267 to 551 s each on 16 vCPUs (AMD EPYC)."]}